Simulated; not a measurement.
{"material": "YSi on InAlP₂(001)", "family": "semiconductors under one contact", "design": {"semiconductor": "InAlP2", "face": "(001)", "contact": "YSi"}, "name": "YSi on InAlP₂(001)", "semiconductor": "InAlP2", "semiconductor_face": "(001)", "contact": "YSi", "contact_structure": "CrB type", "contact_space_group": "Cmcm", "spin": "none, so any magnetic order is left out", "terminating_element": null, "segregated_element": null, "method": "Periodic cells of alternating semiconductor and contact, each with two interfaces and its own orientation of the contact, which takes the strain. The learned potential PET-MAD chose each cell's endings and arrangement. Our DFT code then relaxed all but the semiconductor's middle in r²SCAN (PAW, 480 eV). A barrier joins r²SCAN's Fermi level to the bulk's HSE06 band edges through the electrostatic potential in that middle, with spin–orbit coupling in the valence edge. It and the interface energy are means of the cell's two interfaces. The interface energy is against the bulk semiconductor and the strained contact, whose strain energy is the learned potential's, at the chemical potentials given, which are in the middle of any range that is left free, and against the pure element for any added atoms. That with no reservoir has each cell at the potentials that favour it least, of those that the two crystals allow with the difference between the two mixed elements held as given. A relaxation has settled once its forces are under 0.12 eV/Å and the next step promises under 0.03 eV, or once they are under 0.35 eV/Å and two steps have gained under 0.03 eV.", "check_against_measurements": {"summary": "The calculated electron barriers were compared with 84 published values, for cleanly laid metals and a few silicides on 16 semiconductors, and their difference between two semiconductors under one contact was 0.42 eV off (root mean square), or 0.38 eV without two partly finished cases. Diamond, SiC, GaN and ZnO were then set aside, as their barriers had been 0.6 to 1.2 eV off in separate checks of changing the contact, and on the other eleven it was 0.30 eV off, against 0.58 eV for predicting none, with barriers that were 0.16 eV too low on average, and nearly 0.4 eV on ZnS, ZnTe and CdTe. The difference between two contacts on one III–V crystal was worse than predicting none, and so was that between two nitrides or other such compounds on Si or Ge. On Ge, counting a later comparison, six of the seven contacts that were calculated under 0.35 eV measure 0.49 to 0.60. The ordered alloys, InAs, GaSb, AlSb, AlP, BP, BAs, BeTe, CdSe, the polar faces of CdS, compound contacts on any of these but Si and Ge, hole barriers, interface energies and the effect of changing the face are unchecked.", "properties": {"electron barrier": {"bar": "missed, with an error in a change of 0.42 eV, against a bar of 0.40 and 1.50 for predicting no change, once two partly finished cases are counted", "least_change_taken_as_resolved": "0.45 eV"}}, "failed": {"a barrier's change between two contacts on one III–V crystal": "an error in a change of 0.22 eV, against a bar of 0.40 and 0.17 for predicting no change", "a barrier's change between two nitrides or other such compounds on Si or Ge": "an error in a change of 0.36 eV, against a bar of 0.40 and 0.26 for predicting no change"}}, "notes": ["every interface is clean and at 0 K; the search lets the outer 3 to 4 Å of each crystal mix, which for a reactive metal can take up most or all of the contact, as that may be only 11 Å thick", "the search is short and can miss the lowest arrangement, and the barriers have no image lowering or band bending", "the k-mesh is shifted to leave out the zone's centre, so states at a band's very edge aren't sampled; a negative barrier means that the Fermi level lies in the band, and its size is rough", "VASP supplied the band edges' small steps from the k-mesh to the true extrema, and the spin–orbit shift", "the two mixed elements' chemical potentials differ as the energies of formation of InP and AlP do, or as nearly as the contact allows", "InAlP₂ is an ordered crystal, which stands for the alloy with equal parts"], "caution": "Some of these results are doubtful; see the notes after them.", "electron_barrier_eV": 0.9, "hole_barrier_eV": 1.33, "hse06_band_gap_eV": 2.23, "interface_energy_J_per_m2": -1.17, "interface_energy_with_no_reservoir_J_per_m2": 0.11, "values_are": "means over the cells", "cells_without_a_result": 0, "barrier_standard_error_eV": 0.23, "barrier_standard_error_is": "from these cells' scatter", "chemical_potentials_against_the_elements_eV": {"In": -0.36, "Al": -1.1, "P": -0.36, "Y": -0.92, "Si": -0.92}, "cells": [{"contact_face": "(010)", "contact_strains_percent": [4.5, -6.4], "area_angstrom2": 64.4, "formula": "Al16In16P37Si16Y24", "electron_barrier_eV": 0.67, "hole_barrier_eV": 1.56, "interface_energy_J_per_m2": -1.24, "rough_electron_barriers_at_the_semiconductors_upper_and_lower_faces_from_the_field_in_its_middle_eV": [0.29, 1.06], "k_mesh": [4, 4, 1], "largest_force_eV_per_angstrom": 0.098, "relaxation_settled": true, "thickest_mixed_layer_angstrom": 2.7, "contact_atoms": 40, "contact_atoms_over_3.6_angstrom_from_the_semiconductors": 23, "structure_from_the_learned_potential": {"lattice_angstrom": [[8.024, 0.0, 0.0], [0.0, 8.024, 0.0], [3.355, -0.043, 38.463]], "species": ["Si", "Si", "Si", "Si", "Y", "Y", "Y", "Y", "Y", "Y", "Y", "Y", "P", "P", "P", "P", "In", "In", "In", "In", "P", "P", "P", "P", "Al", "Al", "Al", "Al", "P", "P", "P", "P", "In", "In", "In", "In", "P", "P", "P", "P", "Al", "Al", "Al", "Al", "P", "P", "P", "P", "In", "In", "In", "In", "P", "P", "P", "P", "Al", "Al", "Al", "Al", "P", "P", "P", "P", "In", "In", "In", "In", "P", "P", "P", "P", "Al", "Al", "Al", "Al", "Y", "Y", "P", "P", "P", "P", "Y", "Y", "P", "Y", "Y", "Y", "Y", "Si", "Si", "Si", "Si", "Si", "Si", "Si", "Si", "Y", "Y", "Y", "Y", "Y", "Y", "Y", "Y", "Si", "Si", "Si", "Si"], "cartesian_positions_angstrom": [[0.656, 4.03, -15.658], [4.668, 4.03, -15.66], [4.664, 0.02, -15.641], [0.652, 0.02, -15.64], [6.668, 6.03, -15.011], [2.656, 6.03, -14.996], [6.668, 2.03, -15.009], [2.656, 2.03, -14.995], [0.68, 0.017, -12.581], [4.694, 0.017, -12.58], [4.708, 4.029, -12.573], [0.696, 4.029, -12.57], [6.704, 6.072, -12.227], [6.704, 1.989, -12.225], [2.692, 6.073, -12.219], [2.692, 1.988, -12.218], [2.014, 5.456, -9.752], [6.025, 5.456, -9.756], [2.019, 2.592, -9.746], [6.03, 2.591, -9.751], [4.016, 6.032, -8.309], [0.002, 6.033, -8.311], [0.007, 2.003, -8.31], [4.021, 2.003, -8.309], [3.981, 8.03, -7.006], [7.992, 8.03, -7.007], [0.025, 4.019, -6.973], [4.038, 4.019, -6.972], [5.993, 0.0, -5.709], [6.043, 4.012, -5.688], [1.98, 0.0, -5.71], [2.03, 4.012, -5.689], [6.018, 6.018, -4.14], [6.018, 2.006, -4.14], [2.006, 6.018, -4.14], [2.006, 2.006, -4.14], [0.0, 6.018, -2.588], [0.0, 2.006, -2.588], [4.012, 6.018, -2.588], [4.012, 2.006, -2.588], [0.0, 0.0, -1.294], [8.024, 4.012, -1.294], [4.012, 8.024, -1.294], [4.012, 4.012, -1.294], [6.018, 0.0, 0.0], [6.018, 4.012, 0.0], [2.006, 0.0, 0.0], [2.006, 4.012, 0.0], [6.018, 6.018, 1.552], [6.018, 2.006, 1.552], [2.006, 6.018, 1.552], [2.006, 2.006, 1.552], [0.0, 6.018, 3.104], [0.0, 2.006, 3.104], [4.012, 6.018, 3.104], [4.012, 2.006, 3.104], [0.0, 0.0, 4.398], [8.024, 4.012, 4.398], [4.012, 8.024, 4.398], [4.012, 4.012, 4.398], [6.017, -0.014, 5.69], [6.017, 4.014, 5.691], [2.006, -0.007, 5.724], [2.006, 4.004, 5.724], [6.012, 2.001, 7.198], [6.011, 6.013, 7.232], [2.001, 1.999, 7.282], [2.001, 6.01, 7.28], [7.937, 1.988, 8.868], [4.088, 1.989, 8.871], [4.069, 6.0, 8.882], [7.954, 6.0, 8.88], [3.301, 3.986, 9.975], [3.301, 8.014, 9.974], [0.698, 8.014, 9.973], [0.698, 3.984, 9.973], [6.009, 1.981, 11.506], [6.017, 5.992, 11.592], [4.045, 3.953, 12.21], [7.984, 0.014, 12.208], [4.044, 0.013, 12.21], [7.983, 3.953, 12.208], [2.003, 5.997, 12.626], [2.003, 1.985, 12.664], [6.01, 5.999, 14.255], [7.918, 4.055, 15.052], [7.918, 7.937, 15.051], [4.114, 4.054, 15.054], [4.113, 7.94, 15.054], [2.003, 5.998, 15.67], [2.003, 1.985, 15.658], [6.016, 1.983, 15.932], [6.019, 5.996, 16.407], [0.075, 5.996, 17.485], [0.016, 1.984, 17.348], [3.942, 5.996, 17.487], [3.999, 1.983, 17.352], [6.022, 3.921, 18.255], [6.022, 8.067, 18.257], [2.009, 3.959, 18.116], [2.009, 8.03, 18.116], [0.006, 5.995, 20.462], [0.016, 1.979, 20.461], [4.01, 5.995, 20.462], [4.0, 1.979, 20.462], [6.018, 3.985, 21.232], [6.017, 8.001, 21.247], [2.006, 3.988, 21.186], [2.006, 7.998, 21.203]]}, "structure_relaxed_in_r2scan": {"lattice_angstrom": [[8.024, 0.0, 0.0], [0.0, 8.024, 0.0], [3.373, -0.039, 38.469]], "species": ["Si", "Si", "Si", "Si", "Y", "Y", "Y", "Y", "Y", "Y", "Y", "Y", "P", "P", "P", "P", "In", "In", "In", "In", "P", "P", "P", "P", "Al", "Al", "Al", "Al", "P", "P", "P", "P", "In", "In", "In", "In", "P", "P", "P", "P", "Al", "Al", "Al", "Al", "P", "P", "P", "P", "In", "In", "In", "In", "P", "P", "P", "P", "Al", "Al", "Al", "Al", "P", "P", "P", "P", "In", "In", "In", "In", "P", "P", "P", "P", "Al", "Al", "Al", "Al", "Y", "Y", "P", "P", "P", "P", "Y", "Y", "P", "Y", "Y", "Y", "Y", "Si", "Si", "Si", "Si", "Si", "Si", "Si", "Si", "Y", "Y", "Y", "Y", "Y", "Y", "Y", "Y", "Si", "Si", "Si", "Si"], "cartesian_positions_angstrom": [[0.646, 4.025, -15.605], [4.653, 4.025, -15.604], [4.651, 0.021, -15.608], [0.644, 0.021, -15.606], [6.649, 6.033, -15.008], [2.638, 6.033, -14.996], [6.65, 2.024, -15.01], [2.637, 2.024, -14.987], [0.688, 0.015, -12.566], [4.707, 0.014, -12.571], [4.737, 4.03, -12.561], [0.716, 4.029, -12.558], [6.731, 6.071, -12.218], [6.729, 1.985, -12.222], [2.72, 6.071, -12.212], [2.719, 1.984, -12.21], [2.014, 5.455, -9.773], [6.026, 5.455, -9.775], [2.017, 2.591, -9.77], [6.028, 2.589, -9.776], [4.013, 6.037, -8.301], [-0.0, 6.038, -8.302], [0.001, 1.997, -8.305], [4.016, 1.997, -8.303], [3.978, 8.029, -7.006], [7.989, 8.029, -7.007], [0.03, 4.016, -6.989], [4.043, 4.017, -6.988], [5.988, 0.001, -5.695], [6.046, 4.013, -5.682], [1.976, 0.001, -5.696], [2.034, 4.012, -5.684], [6.018, 6.018, -4.14], [6.018, 2.006, -4.14], [2.006, 6.018, -4.14], [2.006, 2.006, -4.14], [0.0, 6.018, -2.588], [0.0, 2.006, -2.588], [4.012, 6.018, -2.588], [4.012, 2.006, -2.588], [0.0, 0.0, -1.294], [8.024, 4.012, -1.294], [4.012, 8.024, -1.294], [4.012, 4.012, -1.294], [6.018, 0.0, 0.0], [6.018, 4.012, 0.0], [2.006, 0.0, 0.0], [2.006, 4.012, 0.0], [6.018, 6.018, 1.552], [6.018, 2.006, 1.552], [2.006, 6.018, 1.552], [2.006, 2.006, 1.552], [0.0, 6.018, 3.104], [0.0, 2.006, 3.104], [4.012, 6.018, 3.104], [4.012, 2.006, 3.104], [0.0, 0.0, 4.398], [8.024, 4.012, 4.398], [4.012, 8.024, 4.398], [4.012, 4.012, 4.398], [6.017, -0.006, 5.689], [6.017, 4.012, 5.689], [2.006, -0.004, 5.718], [2.006, 4.004, 5.718], [6.015, 2.003, 7.219], [6.016, 6.014, 7.233], [2.004, 1.999, 7.277], [2.005, 6.011, 7.268], [7.966, 1.995, 8.873], [4.065, 1.995, 8.875], [4.052, 6.007, 8.863], [7.98, 6.007, 8.862], [3.312, 4.003, 10.002], [3.312, 8.009, 10.002], [0.696, 8.009, 10.001], [0.696, 4.003, 10.001], [6.016, 1.987, 11.594], [6.018, 5.999, 11.676], [4.054, 3.952, 12.221], [7.978, 0.022, 12.221], [4.054, 0.022, 12.222], [7.978, 3.952, 12.22], [2.006, 5.997, 12.635], [2.005, 1.986, 12.682], [6.019, 5.998, 14.256], [7.91, 4.065, 15.079], [7.91, 7.93, 15.08], [4.126, 4.065, 15.081], [4.126, 7.93, 15.082], [2.006, 5.997, 15.568], [2.006, 1.986, 15.601], [6.018, 1.986, 15.941], [6.019, 5.996, 16.404], [0.024, 5.997, 17.571], [0.007, 1.985, 17.39], [3.994, 5.997, 17.575], [4.01, 1.985, 17.393], [6.022, 3.921, 18.278], [6.022, 8.073, 18.278], [2.007, 3.968, 18.102], [2.007, 8.026, 18.103], [0.012, 5.996, 20.508], [0.03, 1.984, 20.492], [3.997, 5.996, 20.509], [3.979, 1.984, 20.491], [6.01, 3.983, 21.203], [6.013, 8.008, 21.204], [1.998, 3.992, 21.13], [1.999, 8.0, 21.127]]}}, {"contact_face": "(010)", "contact_strains_percent": [4.5, -6.4], "area_angstrom2": 80.5, "formula": "Al20In20P46Si20Y33", "electron_barrier_eV": 1.13, "hole_barrier_eV": 1.1, "interface_energy_J_per_m2": -1.1, "rough_electron_barriers_at_the_semiconductors_upper_and_lower_faces_from_the_field_in_its_middle_eV": [1.32, 0.95], "depth_of_the_deepest_atom_whose_bonding_differs_from_the_bulks_angstrom": 4.3, "k_mesh": [4, 4, 1], "largest_force_eV_per_angstrom": 0.097, "relaxation_settled": true, "thickest_mixed_layer_angstrom": 2.7, "contact_atoms": 53, "contact_atoms_over_3.6_angstrom_from_the_semiconductors": 30, "structure_from_the_learned_potential": {"lattice_angstrom": [[4.012, 8.024, 0.0], [-8.024, 4.012, 0.0], [2.956, -1.96, 39.521]], "species": ["Si", "Si", "Si", "Si", "Si", "Y", "Y", "Y", "Y", "Y", "Y", "Y", "Y", "Y", "P", "P", "Y", "P", "P", "P", "In", "Y", "Y", "In", "In", "In", "In", "P", "P", "P", "P", "P", "Al", "Al", "Al", "Al", "Al", "P", "P", "P", "P", "P", "In", "In", "In", "In", "In", "P", "P", "P", "P", "P", "Al", "Al", "Al", "Al", "Al", "P", "P", "P", "P", "P", "In", "In", "In", "In", "In", "P", "P", "P", "P", "P", "Al", "Al", "Al", "Al", "Al", "P", "P", "P", "P", "P", "In", "In", "In", "In", "In", "P", "P", "P", "P", "Al", "Al", "P", "Y", "Al", "Al", "Al", "P", "P", "P", "P", "P", "P", "Y", "Y", "Y", "Y", "Y", "Y", "Y", "Y", "Y", "Y", "Si", "Si", "Si", "Si", "Si", "Si", "Si", "Si", "Si", "Si", "Y", "Y", "Y", "Y", "Y", "Y", "Y", "Y", "Y", "Y", "Si", "Si", "Si", "Si", "Si"], "cartesian_positions_angstrom": [[-3.812, 8.97, -16.281], [1.813, 8.167, -16.253], [-1.398, 5.749, -16.246], [0.999, 2.55, -16.242], [-4.599, 3.369, -16.233], [-0.997, 8.58, -15.592], [-7.426, 3.732, -15.578], [-4.203, 6.178, -15.554], [1.42, 5.362, -15.531], [-1.812, 2.937, -15.487], [1.042, 2.483, -13.206], [-1.44, 5.814, -13.119], [-4.611, 3.333, -12.928], [1.832, 8.107, -12.883], [-0.907, 8.588, -12.903], [-7.418, 3.765, -12.88], [-3.77, 9.003, -12.796], [-4.19, 6.198, -12.8], [1.262, 5.266, -12.753], [-1.748, 2.989, -12.625], [-5.475, 6.679, -10.397], [-0.228, 3.985, -10.322], [-7.383, 4.057, -10.147], [-1.924, 9.336, -10.113], [-2.01, 6.475, -10.047], [2.311, 5.878, -9.933], [-2.245, 1.237, -9.874], [0.109, 5.945, -8.356], [-3.985, 6.05, -8.394], [-0.096, 9.965, -8.356], [-0.094, 2.01, -8.321], [-3.833, 10.158, -8.176], [-4.014, 4.031, -7.1], [-3.984, 8.036, -7.039], [-0.016, 7.977, -7.029], [0.012, 4.005, -6.951], [-0.027, 0.065, -6.87], [-5.978, 4.032, -5.699], [2.037, 4.007, -5.706], [1.956, 8.025, -5.673], [-2.035, 4.014, -5.729], [-2.001, 8.003, -5.709], [-2.006, 10.03, -4.14], [-6.018, 6.018, -4.14], [2.006, 6.018, -4.14], [-2.006, 2.006, -4.14], [-2.006, 6.018, -4.14], [0.0, 10.03, -2.588], [-4.012, 6.018, -2.588], [-4.012, 10.03, -2.588], [0.0, 2.006, -2.588], [0.0, 6.018, -2.588], [-4.012, 4.012, -1.294], [-4.012, 8.024, -1.294], [0.0, 0.0, -1.294], [0.0, 4.012, -1.294], [0.0, 8.024, -1.294], [-6.018, 4.012, 0.0], [2.006, 4.012, 0.0], [2.006, 8.024, 0.0], [-2.006, 4.012, 0.0], [-2.006, 8.024, 0.0], [-2.006, 10.03, 1.552], [-6.018, 6.018, 1.552], [2.006, 6.018, 1.552], [-2.006, 2.006, 1.552], [-2.006, 6.018, 1.552], [0.0, 10.03, 3.104], [-4.012, 6.018, 3.104], [-4.012, 10.03, 3.104], [0.0, 2.006, 3.104], [0.0, 6.018, 3.104], [-4.012, 4.012, 4.398], [-4.012, 8.024, 4.398], [0.0, 0.0, 4.398], [0.0, 4.012, 4.398], [0.0, 8.024, 4.398], [-6.023, 3.924, 5.698], [1.995, 3.993, 5.748], [2.013, 8.023, 5.694], [-2.002, 4.068, 5.63], [-2.001, 8.062, 5.71], [-2.41, 2.091, 7.122], [-6.142, 5.914, 7.226], [-2.024, 6.04, 7.22], [2.057, 6.04, 7.287], [-1.382, 10.015, 7.346], [-3.783, 9.749, 8.64], [-0.215, 2.179, 8.663], [-4.064, 5.594, 8.774], [-0.084, 6.302, 8.904], [-3.828, 7.672, 9.817], [-0.333, 4.165, 9.956], [-0.502, 9.981, 10.262], [2.036, 9.012, 10.3], [-3.366, 4.068, 10.562], [-1.264, 7.711, 10.593], [-4.422, 10.4, 10.8], [2.042, 4.348, 11.01], [-4.095, 4.651, 12.804], [-0.814, 6.97, 12.85], [-3.269, 10.187, 12.916], [-1.664, 1.376, 12.974], [1.53, 3.701, 13.023], [-3.635, 7.428, 13.025], [-0.456, 9.838, 13.074], [-1.3, 4.157, 13.144], [1.945, 6.568, 13.21], [-6.925, 4.933, 13.207], [-4.058, 4.6, 15.622], [-0.857, 7.006, 15.635], [-3.272, 10.197, 15.661], [-1.66, 1.387, 15.684], [1.572, 3.797, 15.696], [-6.865, 4.988, 16.292], [-1.256, 4.205, 16.318], [-0.46, 9.817, 16.349], [-3.649, 7.399, 16.35], [1.949, 6.602, 16.354], [-2.054, 8.61, 17.908], [3.559, 7.801, 17.917], [-2.864, 3.005, 17.91], [-5.257, 6.193, 17.907], [0.346, 5.405, 17.912], [-5.672, 3.396, 18.665], [-0.049, 2.587, 18.665], [-2.454, 5.801, 18.667], [-4.863, 9.004, 18.672], [0.749, 8.212, 18.669], [-2.059, 8.612, 20.943], [3.562, 7.809, 20.955], [-2.857, 2.997, 20.949], [-5.266, 6.197, 20.949], [0.353, 5.392, 20.943], [-5.671, 3.401, 21.709], [-0.044, 2.587, 21.718], [-2.456, 5.807, 21.696], [-4.858, 9.003, 21.698], [0.749, 8.212, 21.68]]}, "structure_relaxed_in_r2scan": {"lattice_angstrom": [[4.012, 8.024, 0.0], [-8.024, 4.012, 0.0], [2.969, -1.952, 39.504]], "species": ["Si", "Si", "Si", "Si", "Si", "Y", "Y", "Y", "Y", "Y", "Y", "Y", "Y", "Y", "P", "P", "Y", "P", "P", "P", "In", "Y", "Y", "In", "In", "In", "In", "P", "P", "P", "P", "P", "Al", "Al", "Al", "Al", "Al", "P", "P", "P", "P", "P", "In", "In", "In", "In", "In", "P", "P", "P", "P", "P", "Al", "Al", "Al", "Al", "Al", "P", "P", "P", "P", "P", "In", "In", "In", "In", "In", "P", "P", "P", "P", "P", "Al", "Al", "Al", "Al", "Al", "P", "P", "P", "P", "P", "In", "In", "In", "In", "In", "P", "P", "P", "P", "Al", "Al", "P", "Y", "Al", "Al", "Al", "P", "P", "P", "P", "P", "P", "Y", "Y", "Y", "Y", "Y", "Y", "Y", "Y", "Y", "Y", "Si", "Si", "Si", "Si", "Si", "Si", "Si", "Si", "Si", "Si", "Y", "Y", "Y", "Y", "Y", "Y", "Y", "Y", "Y", "Y", "Si", "Si", "Si", "Si", "Si"], "cartesian_positions_angstrom": [[-3.827, 8.959, -16.282], [1.79, 8.155, -16.247], [-1.421, 5.741, -16.23], [0.989, 2.542, -16.225], [-4.623, 3.345, -16.207], [-1.028, 8.57, -15.568], [-7.448, 3.717, -15.582], [-4.219, 6.163, -15.553], [1.411, 5.362, -15.532], [-1.827, 2.92, -15.483], [1.03, 2.476, -13.211], [-1.445, 5.803, -13.103], [-4.601, 3.345, -12.903], [1.813, 8.062, -12.824], [-0.905, 8.604, -12.875], [-7.428, 3.734, -12.888], [-3.799, 8.975, -12.667], [-4.201, 6.181, -12.794], [1.246, 5.242, -12.802], [-1.745, 2.981, -12.613], [-5.497, 6.635, -10.375], [-0.227, 4.002, -10.351], [-7.425, 4.04, -10.168], [-1.937, 9.329, -10.047], [-2.011, 6.48, -10.036], [2.356, 5.783, -9.931], [-2.242, 1.196, -9.863], [0.131, 5.955, -8.378], [-3.977, 6.048, -8.394], [-0.078, 9.991, -8.369], [-0.088, 2.015, -8.324], [-3.822, 10.149, -8.158], [-4.015, 4.033, -7.097], [-3.989, 8.023, -7.031], [-0.013, 7.988, -7.045], [0.009, 4.013, -6.956], [-0.014, 0.071, -6.862], [-5.976, 4.033, -5.694], [2.03, 4.007, -5.704], [1.958, 8.027, -5.679], [-2.03, 4.018, -5.727], [-1.995, 8.007, -5.711], [-2.006, 10.03, -4.14], [-6.018, 6.018, -4.14], [2.006, 6.018, -4.14], [-2.006, 2.006, -4.14], [-2.006, 6.018, -4.14], [0.0, 10.03, -2.588], [-4.012, 6.018, -2.588], [-4.012, 10.03, -2.588], [0.0, 2.006, -2.588], [0.0, 6.018, -2.588], [-4.012, 4.012, -1.294], [-4.012, 8.024, -1.294], [0.0, 0.0, -1.294], [0.0, 4.012, -1.294], [0.0, 8.024, -1.294], [-6.018, 4.012, 0.0], [2.006, 4.012, 0.0], [2.006, 8.024, 0.0], [-2.006, 4.012, 0.0], [-2.006, 8.024, 0.0], [-2.006, 10.03, 1.552], [-6.018, 6.018, 1.552], [2.006, 6.018, 1.552], [-2.006, 2.006, 1.552], [-2.006, 6.018, 1.552], [0.0, 10.03, 3.104], [-4.012, 6.018, 3.104], [-4.012, 10.03, 3.104], [0.0, 2.006, 3.104], [0.0, 6.018, 3.104], [-4.012, 4.012, 4.398], [-4.012, 8.024, 4.398], [0.0, 0.0, 4.398], [0.0, 4.012, 4.398], [0.0, 8.024, 4.398], [-6.025, 3.942, 5.697], [1.996, 3.998, 5.751], [2.018, 8.016, 5.689], [-1.994, 4.068, 5.632], [-2.001, 8.061, 5.714], [-2.438, 2.081, 7.108], [-6.146, 5.924, 7.237], [-2.017, 6.033, 7.228], [2.064, 6.042, 7.297], [-1.351, 10.026, 7.312], [-3.748, 9.769, 8.637], [-0.23, 2.182, 8.676], [-4.063, 5.598, 8.787], [-0.073, 6.297, 8.937], [-3.794, 7.685, 9.792], [-0.303, 4.15, 9.966], [-0.541, 9.982, 10.324], [2.002, 9.011, 10.293], [-3.416, 4.056, 10.569], [-1.23, 7.718, 10.593], [-4.348, 10.395, 10.808], [2.111, 4.377, 11.003], [-4.118, 4.645, 12.813], [-0.848, 6.973, 12.854], [-3.269, 10.18, 12.932], [-1.69, 1.354, 12.972], [1.491, 3.718, 12.987], [-3.675, 7.422, 12.99], [-0.445, 9.835, 13.121], [-1.332, 4.144, 13.141], [1.919, 6.565, 13.184], [-6.933, 4.946, 13.188], [-4.059, 4.594, 15.629], [-0.87, 7.017, 15.633], [-3.27, 10.215, 15.664], [-1.659, 1.394, 15.682], [1.557, 3.8, 15.671], [-6.866, 5.001, 16.286], [-1.256, 4.204, 16.273], [-0.472, 9.816, 16.323], [-3.662, 7.404, 16.32], [1.94, 6.609, 16.338], [-2.057, 8.614, 17.934], [3.555, 7.798, 17.952], [-2.869, 3.001, 17.94], [-5.259, 6.197, 17.927], [0.345, 5.409, 17.926], [-5.672, 3.404, 18.663], [-0.047, 2.593, 18.646], [-2.465, 5.798, 18.65], [-4.875, 9.005, 18.655], [0.75, 8.215, 18.664], [-2.066, 8.61, 20.93], [3.564, 7.816, 20.948], [-2.857, 2.996, 20.951], [-5.271, 6.199, 20.956], [0.347, 5.394, 20.934], [-5.68, 3.395, 21.669], [-0.041, 2.591, 21.679], [-2.46, 5.801, 21.659], [-4.864, 9.012, 21.675], [0.745, 8.207, 21.658]]}}], "notes_on_the_results": {"notes": ["in cells 1 and 2 the two interfaces together are rich in the semiconductor's anions, as the search could choose among a face's endings and add atoms; a real contact with fewer to draw on could have another barrier", "in all of its cells the two crystals have mixed, so the interface isn't abrupt: the barrier there is that of the mixed layer found, and not of the contact's own crystal and face, and the interface energy includes the heat of that reaction, as far as this thin cell and short search let it go", "the search could add or remove atoms at the chemical potentials given, as if from a reservoir, and the interface energy includes what that gained; had the two crystals been their only source, with pure elements left over or the alloy's proportions shifted, the same cells would give 0.11 J/m², or less if those elements reacted in turn", "along (001) this ordered alloy is a stack of pure planes, and the search tried only three of each face's four endings, so which parent compound's layer meets the contact, and a surplus of up to a plane, may come from that limit or from only a slight preference"]}, "run_times": ["structure search with the learned potential PET-MAD, 6 runs (105 to 142 atoms): 300 to 741 s each on 16 vCPUs (AMD EPYC, Intel Xeon).", "r²SCAN relaxation in our DFT code, 2 runs (109 to 139 atoms): 110 to 154 s each on 16 vCPUs (Intel Xeon).", "r²SCAN single point in our DFT code (109 atoms): 545 s on 16 vCPUs (Intel Xeon).", "r²SCAN single point in our DFT code (139 atoms): 267 s on 16 vCPUs (Intel Xeon)."]}